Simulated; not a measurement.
{"formula": "WMoSe3S", "space_group": "P3m1", "property": "Bader charges", "method": {"name": "r²SCAN+rVV10, with Bader's analysis of the density", "program": "our DFT code", "known_error": "In our tests on over 100 crystals, our DFT code's and VASP's mean charges of an element differed by 0.01 e in the median, and by about 0.3 e at most, in perchlorates, where our DFT code's match a calculation with all the electrons."}, "notes": ["Sites are numbered by element in the order of the structure's list, and are given only where an element's atoms differ by 0.05 e or more.", "A Bader charge is not an oxidation state: in a salt it's usually smaller, and in an alloy it also counts how the atoms share the space.", "Our own script averages the atoms' charges, and gives any maximum of the density on a bond between two like atoms of a non-metal or metalloid to those atoms.", "The values leave out spin–orbit coupling."], "caution": "The crystal's structure or ground state is in some doubt; see the notes after the results.", "values": {"mean_charges_e": {"W": 1.16, "Mo": 1.2, "Se": -0.56, "S": -0.68}, "charges_of_unlike_sites_e": {"Mo1": 1.34, "Mo2": 1.05, "Se1": -0.58, "Se2": -0.57, "Se3": -0.52, "Se4": -0.52, "Se5": -0.58, "Se6": -0.58}, "mean_basin_volumes_Å3": {"W": 14.1, "Mo": 13.3, "Se": 23.6, "S": 21.9}}, "structure": {"cell": {"a": 3.269, "c": 25.915}, "sites": [["W", "1a", 0, 0, 0], ["W", "1b", "1/3", "2/3", 0.2548], ["Mo", "1a", 0, 0, 0.5003], ["Mo", "1b", "1/3", "2/3", 0.7456], ["Se", "1a", 0, 0, 0.1901], ["Se", "1a", 0, 0, 0.3195], ["Se", "1a", 0, 0, 0.6812], ["Se", "1a", 0, 0, 0.8101], ["Se", "1b", "1/3", "2/3", 0.0647], ["Se", "1b", "1/3", "2/3", 0.9353], ["S", "1b", "1/3", "2/3", 0.4414], ["S", "1b", "1/3", "2/3", 0.5593]], "relaxed_in": "r²SCAN+rVV10", "starting_structure": "a calculated one from the Alexandria database"}, "ground_state": {"method": "r²SCAN+rVV10", "program": "our DFT code", "energy_above_hull_meV_per_atom": 26, "magnetic_order": "none"}, "notes_on_the_results": {"notes": ["The remaining notes are on the crystal's structure and ground state.", "The crystal's relaxation moved far from the starting structure.", "In r²SCAN+rVV10, a gap as narrow as this crystal's is often half the real one, or less."]}, "run_times": {"this_property": ["Our DFT code, r²SCAN+rVV10 single point with Bader charges (12 atoms, 225 k-points): 60 s on 4 vCPUs (AMD EPYC)."]}}